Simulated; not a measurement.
{"step": "CHCHCHCHCHCH* → CHCHCHCCHCH* + H*", "face": "Rh(100)", "about": "Part of a network of reactions for the thermal atomic layer deposition of Rh on itself. The slab was cut from the crystal at rev-vdW-DF2's lattice (a = 3.811 Å), and is 7.6 Å thick, with its lowest 60% of atoms held. In rev-vdW-DF2 its surface energy is 14% above that of the lowest face that was tried, (111). In rev-vdW-DF2's tests of this slab with Cl, CO and an adatom, a finer k-mesh than the energies' moved an energy of adsorption by up to 0.01 eV (0.6%), a wider cell (where the site was the same) by 0.007 eV (0.4%), and more held layers by 0.02 eV (1.1%), where the percentages are of those energies' mean size.", "method": "Plane-wave PAW DFT in our DFT code. rev-vdW-DF2 made the structures and vibrations, from starts that learned potentials proposed, and r²SCAN+rVV10, optB88-vdW and RPBE are single points on those structures. optB88-vdW is close kin to rev-vdW-DF2, so their agreement shows little, and RPBE has no dispersion, so it binds large fragments too weakly. A star marks what is adsorbed. Each fragment is alone in its cell on a clean face, where a film that grows is crowded and rough. Energies are electronic, with no zero-point energy unless they say so. The slab is Rh80, with its lowest 48 atoms held, in a cell of 1.16 nm² by 22.5 Å, with a dipole correction. Its k-mesh is 2×2 shifted for structures and 3×3 for energies, which are extrapolated from a Gaussian smearing of 0.2 eV. Each energy had a search for lower electronic states. rev-vdW-DF2's also tested for a magnet, and the other methods have spin only where it found one. Wavenumbers are with the slab held still, so by the reduced mass the stretch of a bond to one of its atoms is too low, by up to about half where that atom is much the lighter. Reactants and products are each at their lowest found, and apart, from runs that aren't among those timed here. Atoms count as bonded within 1.22 times the sum of their covalent radii plus 0.1 Å, and hollows of different stacking aren't told apart.", "search": "The learned potential PET-MAD began 18 scans and 40 guesses with the bonds half made, and refined the lowest, which it also tried at 24 other places. Another learned potential climbed from 32 copies of the lowest tops. DFT tried 2 of the lowest paths, and a lower one may exist. Moves between sites and conformers are taken to be faster than the step. One calculator jumped between all these structures, which is the likely cause of any warning on its trajectory's energy.", "known_errors": ["Against 15 barriers of small molecules on Ru, Rh, Ir and NiAl, derived from measurements (three are those of functionals that match molecular beams, one of them RPBE), the mean absolute error was 0.41 eV (46% of the mean size) in rev-vdW-DF2, 0.50 (55%) in r²SCAN+rVV10, 0.35 (39%) in optB88-vdW and 0.16 (18%) in RPBE. On average rev-vdW-DF2 put the 7 from the gas 0.56 eV (77%) too low, the 5 splittings on the surface 0.29 eV (31%) too low and the 3 recombinations 0.28 eV (22%) too high. In rev-vdW-DF2, 29 differences between them of over 0.2 eV (0.87 on average) were 58% off, and 86% had the right sign. So rev-vdW-DF2 missed our pass mark (0.2 eV and 25%, with differences under 50% off and 85% right in sign). RPBE met it. Trends between faces are barely tested. No measured case had a halogen, a precursor or a large ligand, or was on Mo or a silicide.", "A random 162 steps were searched again on PET-MAD alone, about three times as hard and from another seed. In rev-vdW-DF2 its top was over 0.1 eV lower (about 14% of a typical barrier) in 24, and that much higher in 11. Only 10 of the lower ones were converged saddles that lead to the products, and those were at most 0.5 eV lower.", "As a test of the program alone, VASP made r²SCAN+rVV10 single points on the same structures for 1099 steps of smaller fragments without spin. Its barriers differed from our DFT code's by a mean 0.004 eV (0.6% of their mean size), and by at most 0.03."], "outcome": "The top is a saddle that was converged on DFT's forces, with a negative curvature along its mode. DFT relaxations from its two sides gave the structures before and after it. Those could stop at 0.05 eV/Å, so either may be a shelf and no true minimum.", "top_above_the_reactants_eV": {"rev-vdW-DF2": 0.55, "r²SCAN+rVV10": 0.51, "optB88-vdW": 0.61, "RPBE": 0.62, "range": "0.11 eV, 19% of their mean size (0.10 eV without RPBE)"}, "reaction_energy_eV": {"rev-vdW-DF2": -0.03, "r²SCAN+rVV10": -0.12, "optB88-vdW": 0.03, "RPBE": 0.03, "range": "0.15 eV, of values near zero (0.15 eV without RPBE)", "signs": "too near zero to tell"}, "rates": {"about": "By transition-state theory, at kT/h over the highest in free energy of the top and the two sides, with no tunnelling, diffusion or count of equivalent paths. Where two fragments meet, a constant is per site, and is to be multiplied by both coverages. The adsorbate's atoms vibrate harmonically on a rigid slab, with imaginary modes and those under 50 cm⁻¹ raised to that, which understates the entropy of what is loosely bound.", "°C": [200, 300, 400], "forward": {"rev-vdW-DF2_zero_point_change_to_the_top_eV": -0.13, "rev-vdW-DF2_prefactor_over_the_top_at_300_°C_per_s": "9.6e+12", "log10_rate_constant_per_s": {"rev-vdW-DF2": [8.5, 9.3, 9.9], "r²SCAN+rVV10": [8.9, 9.7, 10.3], "optB88-vdW": [7.8, 8.8, 9.5], "RPBE": [7.7, 8.7, 9.4], "range": [1.2, 1.0, 0.9], "range_without_RPBE": [1.1, 0.9, 0.8]}}, "backward": {"rev-vdW-DF2_zero_point_change_to_the_top_eV": 0.01, "rev-vdW-DF2_prefactor_over_the_top_at_300_°C_per_s": "5.6e+12", "log10_rate_constant_per_s": {"rev-vdW-DF2": [6.4, 7.6, 8.3], "r²SCAN+rVV10": [6.0, 7.2, 8.0], "optB88-vdW": [6.4, 7.5, 8.3], "RPBE": [6.3, 7.5, 8.3], "range": [0.4, 0.4, 0.3], "range_without_RPBE": [0.4, 0.4, 0.3]}}}, "in_rev-vdW-DF2": {"apart": {"CHCHCHCHCHCH*": "C to 2 Rh (×2); C to 1 Rh (×4)", "CHCHCHCCHCH*": "C to 2 Rh (×3); C to 1 Rh (×3)", "H*": "H to 2 Rh"}, "along_the_path": {"before": {"eV_against_the_top_on_the_structures_mesh": -0.34, "parting_C7–H8_Å": 1.14, "bonded": "C to 2 Rh (×3); C to 1 Rh (×3); H to 1 Rh"}, "top": {"eV_against_the_top_on_the_structures_mesh": 0.0, "parting_C7–H8_Å": 1.61, "bonded": "C to 2 Rh (×3); C to 1 Rh (×3); H to 1 Rh"}, "after": {"eV_against_the_top_on_the_structures_mesh": -0.51, "parting_C7–H8_Å": 2.85, "bonded": "C to 2 Rh (×3); C to 1 Rh (×3); H to 2 Rh"}}, "at_the_top": {"bonds_to_the_slab_Å": {"C1–Rh(s)": [1.98, 2.15], "C3–Rh(s)": [2.22], "C5–Rh(s)": [2.22], "C7–Rh(s)": [2.08, 2.1], "H8–Rh(s)": [1.62], "C9–Rh(s)": [2.31], "C11–Rh(s)": [1.98, 2.13]}, "own_bonds_Å": {"C1–C3": 1.42, "C3–C5": 1.44, "C5–C7": 1.44, "C7–C9": 1.46, "C9–C11": 1.41}, "bader_charge_e": -0.58, "bader_charges_e": {"C1": -0.22, "C3": -0.06, "C5": -0.06, "C7": -0.17, "C9": -0.06, "C11": -0.22}, "work_function_eV": {"clean": 5.37, "with_it": 4.67}, "d_band_centre_of_the_bonded_atoms_when_clean_eV": -1.69, "largest_move_of_a_slab_atom_Å": 0.18, "wavenumbers_cm-1": "766i 116 238 263 285 326 355 382 398 434 476 511 559 571 681 728 740 823 851 899 944 980 1098 1135 1176 1220 1265 1371 1401 1407 1860 2920 2973 2994 2997 3011", "structure_Å": "C1 0.00 0.00 1.60; H2 0.13 0.97 2.10; C3 -0.98 -0.85 2.19; H4 -1.63 -0.38 2.94; C5 -1.13 -2.28 2.12; H6 -1.93 -2.65 2.77; C7 -0.25 -3.30 1.61; H8 1.32 -3.02 1.79; C9 -0.62 -4.66 2.01; H10 -1.33 -4.73 2.86; C11 0.05 -5.83 1.60; H12 0.03 -6.72 2.25; Rh(s) -1.55 -0.24 0.13; Rh(s) 1.23 -0.30 0.07; Rh(s) -1.61 -2.96 0.06; Rh(s) 1.25 -2.99 0.18; Rh(s) -1.49 -5.70 0.15; Rh(s) 1.27 -5.72 0.04"}}, "run_times": ["a search for a fragment's poses with the learned potential PET-MAD (92 atoms): 902 s on 16 vCPUs (AMD EPYC).", "a search for a step's saddles with the learned potential PET-MAD (92 atoms): 1,133 s on 16 vCPUs (Intel Xeon).", "rev-vdW-DF2 search for a saddle and its ends in our DFT code, with the learned potential PET-MAD choosing the steps (92 atoms): 1,849 s on 16 vCPUs (Intel Xeon).", "rev-vdW-DF2 relaxation of a slab in our DFT code (80 atoms): 67 s on 16 vCPUs (Intel Xeon).", "rev-vdW-DF2 single point on a slab in our DFT code, with a search for lower electronic states, 3 runs (80 to 92 atoms): 26 to 531 s each on 16 vCPUs (AMD EPYC).", "r²SCAN+rVV10 single point on a slab in our DFT code, with a search for lower electronic states, 2 runs (80 to 92 atoms): 197 to 309 s each on 16 vCPUs (AMD EPYC, Intel Xeon).", "optB88-vdW single point on a slab in our DFT code, with a search for lower electronic states, 2 runs (80 to 92 atoms): 79 to 98 s each on 16 vCPUs (AMD EPYC, Intel Xeon).", "RPBE single point on a slab in our DFT code, with a search for lower electronic states, 2 runs (80 to 92 atoms): 41 to 55 s each on 16 vCPUs (AMD EPYC, Intel Xeon).", "searches for saddles and their ends with a learned potential, and not DFT (92 atoms): 6 s on one shared H100.", "rev-vdW-DF2 force constants of an adsorbate by finite differences in our DFT code, 2 runs (92 atoms): 969 to 1,285 s each on 16 vCPUs (AMD EPYC, Intel Xeon)."]}